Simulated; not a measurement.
{"guest": "Nb", "face": "δ-Ni₂Si(100)", "about": "Nb in place of Si, from the face inwards. That bears on whether it gathers at the face of a growing film of Ni2Si, or is buried in it. The face was cut from the crystal with a = 5.02, b = 3.71, c = 7.04 Å, with Ni outermost.", "method": "Plane-wave PAW DFT in VASP 6.6.1, with its usual datasets at 450 eV. rev-vdW-DF2 made the structures, from the proposals of the learned potential PET-MAD. RPBE, BEEF-vdW and r²SCAN+rVV10 are single points on those, with all lengths scaled to each one's own lattice. The face is an ideal one, in a small cell with no other defect, and energies are electronic unless they say otherwise. The slab is Ni40Si20, 11.9 Å thick with its lowest 24 atoms held, in a cell of 0.52 nm² by 25.6 Å. Its k-mesh is 3×3 for structures and 4×5 shifted for energies, which are extrapolated from a Gaussian smearing of 0.2 eV, and have a dipole correction. The slab's runs have no spin, and each state was tested for a magnet from one start in rev-vdW-DF2. As the clean slab relaxed, an atom moved by 0.44 Å from the ideal cut. Against rev-vdW-DF2's, lengths are +1.2% in RPBE, +0.7% in BEEF-vdW, -0.9% in r²SCAN+rVV10. The guest is counted from solid Nb, and the atom that it replaces from solid Si, which needn't be in equilibrium with this compound.", "search": "One Si atom was replaced in each of 3 of its planes. At each site, PET-MAD relaxed 32 starts up to 1.5 Å off the site, and DFT the lowest one or two that stayed within 2.4 Å of it and left the other atoms on theirs. Any structure in which whole planes of the film had slid was set aside, even if lower, since these values are for the unfaulted film. The guest may be lower between the atoms, on top of the face, or where a neighbour has filled the site, none of which is sought here, and nor is any barrier.", "known_errors": ["Our check against measurements, mostly quoted ones, had only lone atoms in pure metals, with no halogen and only two on a lattice site. It added the interstitials' zero-point energies. For the deepest H's energy against the enthalpy of solution in the bulk, in 14 cases (H), rev-vdW-DF2 was off by a mean 0.11 eV (24% of their mean size), and by 21% in the changes between them, which met our mark. The first figure is 42% in RPBE, 52% in BEEF-vdW and 23% in r²SCAN+rVV10. For the face's state against the deepest, beside the enthalpy of segregation, in 15 cases (C, S, Si and H), rev-vdW-DF2 was off by a mean 0.29 eV (23% of their mean size), and by 56% in the changes between them, which missed our mark. The first figure is 25% in RPBE, 25% in BEEF-vdW and 30% in r²SCAN+rVV10. Those on a lattice site were off by 0.70 eV (50%) and 0.75 eV (79%), against measurements that we had marked beforehand as weak.", "In random samples, the differences between a case's states and tops moved by a mean 0.01 eV (1% of their mean size) and at most 0.10 eV, in 174 cases, with two more k-points each way in rev-vdW-DF2. Lone atoms' formation energies then moved by a mean 0.01 eV (1% of their mean size) and at most 0.14 eV, in 171 cases. The Bader charges' grid wasn't tested.", "Our DFT code, a second code with its own datasets, differed on the energies between states and tops by a mean 0.02 eV (1% of their mean size) and at most 0.14 eV, in 122 cases, and in r²SCAN+rVV10 by a mean 0.02 eV (1% of their mean size) and at most 0.15 eV, in 122 cases. It didn't repeat the formation energies.", "On lattice sites, a larger slab moved those differences in rev-vdW-DF2 by a mean 0.11 eV (13% of their mean size) and at most 0.53 eV, in 18 cases, and the formation energies by a mean 0.09 eV (5% of their mean size) and at most 0.59 eV, in 20 cases.", "Between the atoms, a larger slab moved those differences in rev-vdW-DF2 by a mean 0.08 eV (4% of their mean size) and at most 0.37 eV, in 9 cases, and the formation energies by a mean 0.05 eV (4% of their mean size) and at most 0.20 eV, in 9 cases.", "With three times the starts, on the same potential, 1 of 119 states and 1 of 15 tops were new or over 0.05 eV lower."], "sites": [{"site_under_the_outermost_atoms_Å": 0.6, "the_guest_lies": "in the site", "formation_energy_eV": {"rev-vdW-DF2": 1.75, "RPBE": 1.75, "BEEF-vdW": 1.78, "r²SCAN+rVV10": 1.96, "range": "0.21 eV, 12% of their mean size", "signs": "agree"}, "energy_over_that_at_3.5_Å_eV": {"rev-vdW-DF2": -0.01, "RPBE": -0.02, "BEEF-vdW": -0.07, "r²SCAN+rVV10": -0.02, "range": "0.06 eV, of values near zero", "signs": "too near zero to tell"}, "in_rev-vdW-DF2": {"move_off_the_site_Å": 0.45, "height_over_the_clean_face's_outermost_atoms_Å": -1.04, "nearest_neighbours_Å": {"Ni": [2.41, 2.41, 2.47, 2.47, 2.47, 2.52, 2.52, 2.52, 2.73]}, "bader_charge_e": 1.07, "largest_move_of_a_film_atom_Å": 0.19, "it_and_its_neighbours_Å": "Nb 0.00 0.00 -1.04; Ni 2.06 -1.19 -0.61; Ni 0.18 2.37 -0.61; Ni -0.30 -2.20 0.04; Ni -1.99 0.99 0.04; Ni -2.18 -1.15 -1.19; Ni 2.12 1.12 -1.82; Ni -1.54 1.49 -2.37; Ni 0.37 -2.11 -2.37; Ni 0.34 0.18 -3.74"}}, {"site_under_the_outermost_atoms_Å": 3.1, "the_guest_lies": "in the site", "formation_energy_eV": {"rev-vdW-DF2": 1.75, "RPBE": 1.72, "BEEF-vdW": 1.78, "r²SCAN+rVV10": 1.92, "range": "0.20 eV, 11% of their mean size", "signs": "agree"}, "energy_over_that_at_3.5_Å_eV": {"rev-vdW-DF2": -0.01, "RPBE": -0.05, "BEEF-vdW": -0.07, "r²SCAN+rVV10": -0.06, "range": "0.06 eV, of values near zero", "signs": "too near zero to tell"}, "in_rev-vdW-DF2": {"move_off_the_site_Å": 0.18, "height_over_the_clean_face's_outermost_atoms_Å": -2.89, "nearest_neighbours_Å": {"Ni": [2.38, 2.42, 2.42, 2.44, 2.44, 2.46, 2.47, 2.57, 2.72, 2.72]}, "bader_charge_e": 1.12, "largest_move_of_a_film_atom_Å": 0.26, "it_and_its_neighbours_Å": "Nb 0.00 0.00 -2.89; Ni -2.06 -1.08 -2.37; Ni 1.68 -1.31 -1.74; Ni -0.14 2.13 -1.74; Ni -0.15 -2.25 -3.83; Ni -1.94 1.15 -3.83; Ni 2.17 1.15 -2.99; Ni -0.21 -0.11 -0.44; Ni -0.25 -0.13 -5.45; Ni 2.05 -1.02 -4.36; Ni 0.31 2.27 -4.36"}}, {"site_under_the_outermost_atoms_Å": 3.5, "the_guest_lies": "in the site", "formation_energy_eV": {"rev-vdW-DF2": 1.76, "RPBE": 1.77, "BEEF-vdW": 1.85, "r²SCAN+rVV10": 1.98, "range": "0.22 eV, 12% of their mean size", "signs": "agree"}, "in_rev-vdW-DF2": {"move_off_the_site_Å": 0.17, "height_over_the_clean_face's_outermost_atoms_Å": -3.68, "nearest_neighbours_Å": {"Ni": [2.44, 2.45, 2.46, 2.46, 2.46, 2.46, 2.47, 2.6, 2.6, 2.62]}, "bader_charge_e": 1.13, "largest_move_of_a_film_atom_Å": 0.3, "it_and_its_neighbours_Å": "Nb 0.00 0.00 -3.68; Ni 2.16 1.14 -3.72; Ni -0.36 -0.19 -1.25; Ni -0.30 2.13 -4.86; Ni 1.59 -1.45 -4.86; Ni -0.23 -2.30 -2.85; Ni -2.03 1.11 -2.85; Ni -2.09 -1.10 -4.39; Ni 1.97 -1.07 -2.36; Ni 0.22 2.23 -2.36; Ni -0.28 -0.15 -6.28"}}], "doubts": ["Some of these results are doubtful; see the notes after them."], "notes_on_the_results": {"doubts": ["The clean slab may be a magnet, as its test with spin gave no usable energy.", "The state at 3.5 Å isn't the lowest that was found. A structure with one of the film's atoms moved by over 1.5 Å lies 0.47 eV lower, in rev-vdW-DF2 on the structures' mesh, and such structures weren't sought for themselves."]}, "run_times": ["rev-vdW-DF2 single points on a crystal at several volumes in VASP, 3 runs (1 to 12 atoms): 382 to 1,033 s each on 16 vCPUs (AMD EPYC).", "RPBE single points on a crystal at several volumes in VASP, 3 runs (1 to 12 atoms): 23 to 621 s each on 16 vCPUs (AMD EPYC, Intel Xeon).", "BEEF-vdW single points on a crystal at several volumes in VASP, 3 runs (1 to 12 atoms): 380 to 1,097 s each on 16 vCPUs (AMD EPYC).", "r²SCAN+rVV10 single points on a crystal at several volumes in VASP, 3 runs (1 to 12 atoms): 96 to 1,146 s each on 16 vCPUs (AMD EPYC).", "a search with the learned potential PET-MAD, 4 runs (60 atoms): 50 to 99 s each on 16 vCPUs (AMD EPYC, Intel Xeon).", "rev-vdW-DF2 relaxation of a slab in VASP, with the learned potential PET-MAD choosing the steps, 7 runs (60 atoms): 644 to 1,390 s each on 16 vCPUs (AMD EPYC, Intel Xeon).", "rev-vdW-DF2 single point on a slab in VASP, with Bader's charges by critic2, 4 runs (60 atoms): 460 to 866 s each on 16 vCPUs (AMD EPYC).", "RPBE, BEEF-vdW and r²SCAN+rVV10 single points on a slab in VASP, 4 runs (60 atoms): 1,998 to 4,165 s each on 16 vCPUs (AMD EPYC).", "rev-vdW-DF2 test for spin in VASP, 4 runs (60 atoms): 5,845 to 6,649 s each on 16 vCPUs (AMD EPYC, Intel Xeon)."]}